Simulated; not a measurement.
{"title": "On InF₃(01-12), one In atom takes 1 C₂H₅ in exchange for the surface's halide", "sort": "ligand exchange", "process": "A model of a step in thermal atomic layer etching. Materials and reagents are varied systematically, so this pair needn't be a known or workable etch.", "surface": "InF₃(01-12). The reacting atom is one of the top In atoms, chosen for its low coordination. It starts with 6 F as neighbours, of which no F is terminal.", "notation": "Each energy is that of its equation's right side less the left, so it's negative where energy is released. What isn't in square brackets is a gas.", "series": [{"series": "On fluorides and fluorinated surfaces, a metal atom takes 1 C₂H₅ in exchange for the surface's halide", "what_changes": "the surface", "here": "InF₃(01-12)"}, {"series": "On InF₃(01-12), one In atom takes 1 of an anionic ligand in exchange for the surface's halide", "what_changes": "the ligand", "here": "C₂H₅"}, {"series": "On InF₃(01-12), one In atom takes one C₂H₅ after another", "what_changes": "their number", "here": 1}], "method": {"slab": "The slab was cut from the crystal, at r²SCAN+rVV10's lattice, as a stoichiometric and nonpolar one whose ending the learned potential PET-MAD chose. Both its sides were relaxed in r²SCAN+rVV10 before its lowest atoms were held. As it relaxed, the face rebuilt itself, so that its top octahedra share edges in pairs, and none has a terminal F. For this record DFT relaxed all but the 24 held atoms of the slab's 96 (In₂₄F₇₂), in a periodic cell of 11.46 by 11.74 Å at 61° (1.17 nm²) that is 30 Å high.", "dft": "Plane-wave PAW DFT in our DFT code, with a cutoff of 570 eV (around which the plane waves fade out), the Γ point alone, Gaussian smearing of 0.02 eV and a dipole correction. Each gas is one molecule in a box, at the same cutoff. Structures were converged on r²SCAN+rVV10's own forces, to 0.03 eV/Å unless a doubt says otherwise, by our optimiser, in which a learned potential only chooses the next point. Each energy is then a single point with a search for lower electronic states, magnetic ones included. The values in HSE06-D3(BJ), rev-vdW-DF2, RPBE and ωB97M-V are such single points on r²SCAN+rVV10's structures, and not those methods' own minima or saddles. RPBE has no dispersion term, so can put a state that dispersion binds, as it does a large adsorbed molecule, far too high.", "search": "Each changed surface was searched with the potential PET-MAD-S 1.6, learned from r²SCAN without spin, with D3(BJ) added, in 144 to 480 relaxations from random starts, short hot dynamics, ligands placed anew and hops of anions. Only forms in which every ligand is whole and bonded to the reacting atom, and no other metal atom has moved by over 1.6 Å, were counted. Those counts include a deeper search, from new starts and with more moves of anions, for the surface without its In atom and 3 F. The vacancy was also searched without the limit on moves, which found nothing over 0.1 eV below the given form. More starts were then made from these states' forms and their relatives' (with other ligands, or more or fewer, on this slab or a like one), and most were first relaxed and ranked with a second learned potential. Such a start led DFT to the given form of [the surface without its In atom and 3 F]. This record's counts and times leave out that ranking, and the starts that weren't kept. Molecules' shapes and spins were searched with the learned potential OrbMol-v2. DFT relaxed the lowest one or few of each, and its own lowest is given. A lower form may exist.", "crystal": "The bulk crystal is InF₃ in the space group R-3c, relaxed in r²SCAN+rVV10, with a 5×5×5 mesh of k-points."}, "known_errors": ["This sort missed our check against the temperatures at which chlorosilanes and TiCl₄ begin to etch fluoride powders, which tests only an order. Over 17 cases, the energy of an atom's whole removal from one flat face in r²SCAN+rVV10 put 28 of 38 like pairs (74%) in the measured order, where the mark was 75% and chance gives 50%. Those cases rest on seven slabs, and no other ligand or sort of surface was tested.", "A search with twice the effort and another seed led DFT to a form of one of the changed surfaces over 0.1 eV lower in 11 of 46 repeated cases (by up to 1.33 eV). Those repeats were made without any deeper search. On halides, slabs with 1.5 to 2.1 times the atoms changed 12 cases' energies by 0.076 eV on average (2.1% of their mean size), and by at most 0.22. VASP, on the same structures and where it found the same total moments, changed 26 cases' energies by 0.035 eV on average (1.3% of their mean size), and by at most 0.18. A finer k-mesh changed 24 cases' energies by 0.007 eV on average (0.2% of their mean size), and by at most 0.08.", "With two or more ligands on the atom, one search alone can miss a far lower form. ", "Molecules and crystals passed our check of the changes between like cases, against measured or tabulated enthalpies, which include the vibrations that these energies lack. r²SCAN+rVV10's mean errors, with their shares of the enthalpies' mean size, were 0.17 eV (5%) for 19 sublimations of halides, 0.10 eV (9%) for 13 gaseous dimers and adducts, 0.31 eV (33%) for 9 gas reactions that each exchange two to four F for Cl (half of it from InF₃ alone) and 0.33 eV (35%) for 4 reactions that form gaseous acetylacetonates. In the first two groups its values mostly lie above the enthalpies. On r²SCAN+rVV10's structures the four shares were 4, 8, 50 and 52% in HSE06-D3(BJ); 11, 10, 39 and 46% in rev-vdW-DF2; 43, 42, 41 and 53% in RPBE; 4, 5, 35 and 24% in ωB97M-V.", "Energies are electronic ones, extrapolated to no smearing, with no zero-point, thermal or entropy terms and no spin–orbit coupling. They hold for this slab and coverage, and the slab's size wasn't varied for this case.", "These are differences between minima. No barrier was calculated, nor any decomposition of the ligands, and each gas is the one written molecule, though some would condense or form larger ones."], "values": [{"quantity": "energy to take up the last ligand from its acid", "definition": "[the starting surface] + C₂H₆ → [the surface with 1 C₂H₅ on its In atom and 1 F fewer] + HF", "eV": {"r²SCAN+rVV10": 1.53, "HSE06-D3(BJ)": 1.38, "rev-vdW-DF2": 1.28, "ωB97M-V": 1.49}}, {"quantity": "energy for the atom to leave with its ligands", "definition": "[the surface with 1 C₂H₅ on its In atom and 1 F fewer] → [the surface without its In atom and 3 F] + InF₂(C₂H₅)", "eV": {"r²SCAN+rVV10": 3.78, "HSE06-D3(BJ)": 3.36, "rev-vdW-DF2": 2.91, "RPBE": 1.29, "ωB97M-V": 3.58}, "agreement": "The 4 methods with dispersion agree on the sign, and span 0.87 eV, or 23% of r²SCAN+rVV10's value. RPBE, without dispersion, has the same sign as r²SCAN+rVV10."}, {"quantity": "energy for the atom to leave as its plain halide", "definition": "[the starting surface] → [the surface without its In atom and 3 F] + InF₃", "eV": {"r²SCAN+rVV10": 4.86, "HSE06-D3(BJ)": 4.41, "rev-vdW-DF2": 3.85, "RPBE": 2.49, "ωB97M-V": 4.68}, "agreement": "The 4 methods with dispersion agree on the sign, and span 1.01 eV, or 21% of r²SCAN+rVV10's value. RPBE, without dispersion, has the same sign as r²SCAN+rVV10."}, {"quantity": "energy of the whole removal from this site", "definition": "[the starting surface] + C₂H₆ → [the surface without its In atom and 3 F] + InF₂(C₂H₅) + HF", "eV": {"r²SCAN+rVV10": 5.31, "HSE06-D3(BJ)": 4.74, "rev-vdW-DF2": 4.19, "RPBE": 2.93, "ωB97M-V": 5.07}, "agreement": "The 4 methods with dispersion agree on the sign, and span 1.12 eV, or 21% of r²SCAN+rVV10's value. RPBE, without dispersion, has the same sign as r²SCAN+rVV10."}, {"quantity": "energy of the whole removal from the bulk crystal", "definition": "[one In atom's share of the bulk crystal] + C₂H₆ → InF₂(C₂H₅) + HF", "eV": {"r²SCAN+rVV10": 4.12, "HSE06-D3(BJ)": 3.66, "rev-vdW-DF2": 3.28, "RPBE": 2.39, "ωB97M-V": 3.91}, "agreement": "The 4 methods with dispersion agree on the sign, and span 0.84 eV, or 20% of r²SCAN+rVV10's value. RPBE, without dispersion, has the same sign as r²SCAN+rVV10."}, {"quantity": "dimerisation energy of the product", "definition": "2 InF₂(C₂H₅) → (InF₂(C₂H₅))₂", "eV": {"r²SCAN+rVV10": -2.28, "HSE06-D3(BJ)": -2.05, "rev-vdW-DF2": -1.91, "RPBE": -1.43, "ωB97M-V": -2.18}, "agreement": "The 4 methods with dispersion agree on the sign, and span 0.37 eV, or 16% of r²SCAN+rVV10's value. RPBE, without dispersion, has the same sign as r²SCAN+rVV10."}, {"quantity": "energy to take up the last ligand from another reagent", "definition": "[the starting surface] + Zn(C₂H₅)₂ → [the surface with 1 C₂H₅ on its In atom and 1 F fewer] + ZnF(C₂H₅)", "eV": {"r²SCAN+rVV10": 0.21, "HSE06-D3(BJ)": 0.17, "rev-vdW-DF2": 0.02, "ωB97M-V": 0.23}}, {"quantity": "energy of the whole removal from this site by that reagent", "definition": "[the starting surface] + Zn(C₂H₅)₂ → [the surface without its In atom and 3 F] + InF₂(C₂H₅) + ZnF(C₂H₅)", "eV": {"r²SCAN+rVV10": 3.99, "HSE06-D3(BJ)": 3.52, "rev-vdW-DF2": 2.93, "RPBE": 1.65, "ωB97M-V": 3.81}, "agreement": "The 4 methods with dispersion agree on the sign, and span 1.06 eV, or 27% of r²SCAN+rVV10's value. RPBE, without dispersion, has the same sign as r²SCAN+rVV10."}], "notes": ["In the search for the surface with 1 C₂H₅ on its In atom and 1 F fewer, the learned potential met a form 0.21 eV below its own lowest, in which a ligand broke up or bonded to another atom than a metal's, and which DFT didn't calculate. That form was passed over, so the state may be metastable."], "states": {"about": "All of these are r²SCAN+rVV10's, unless a key names another method. An atom's number is its place in the cell, and a bonded neighbour is any atom within about 1.3 times the sum of the covalent radii. A slab's gap and edges are those of the whole thin slab at its k-points, surface states and underside included, so they aren't the material's own. Where a molecule has no bound empty level, its LUMO is a state of its box. The dipole is the whole cell's, and is positive where its positive end is on top. Numbers differ from state to state. Positions are those of the reacting atom, its ligands and their bonded neighbours, or of the atoms around a vacancy, with the vacuum along +z.", "each": [{"state": "the starting surface", "formula": "In₂₄F₇₂", "bonded_neighbours_Å": {"In22": "F41 2.08, F42 2.08, F74 2.09, F86 2.09, F88 2.10, F91 2.13"}, "bonds_that_tie_it_to_the_surface_Å": {"In22": [2.08, 2.08, 2.09, 2.09, 2.1, 2.13]}, "bader_charges_e": {"In22": 2.23}, "gap_eV": {"r²SCAN+rVV10": 4.75, "HSE06-D3(BJ)": 6.19}, "band_edges_from_the_vacuum_eV": {"r²SCAN+rVV10": {"highest_filled": -9.62, "lowest_empty": -4.87}, "HSE06-D3(BJ)": {"highest_filled": -10.73, "lowest_empty": -4.55}}, "dipole_e_Å": -0.01, "positions_Å": "In22 2.01 -0.08 14.93; F41 0.46 1.10 15.64; F42 1.37 0.62 13.08; F74 3.32 1.38 15.64; F86 3.42 -1.03 13.72; F88 0.45 -1.48 14.90; F91 3.22 -1.28 16.20"}, {"state": "the surface with 1 C₂H₅ on its In atom and 1 F fewer", "formula": "In₂₄C₂H₅F₇₁", "other_starts_relaxed_by_dft_lie_higher_by_eV": [0.44, 0.49, 0.61], "bonded_neighbours_Å": {"In22": "F42 2.11, F41 2.13, F88 2.17, F86 2.19, F74 2.24, C96 2.17"}, "bonds_that_tie_it_to_the_surface_Å": {"In22": [2.11, 2.13, 2.17, 2.19, 2.24]}, "ligands'_bonds_to_metal_atoms_Å": ["C₂H₅: C96–In22 2.17"], "rise_from_its_starting_place_Å": 0.23, "bader_charges_e": {"In22": 1.91, "C96": -0.28, "sum over the ligands": -0.27}, "gap_eV": {"r²SCAN+rVV10": 2.29, "HSE06-D3(BJ)": 3.16}, "band_edges_from_the_vacuum_eV": {"r²SCAN+rVV10": {"highest_filled": -6.73, "lowest_empty": -4.44}, "HSE06-D3(BJ)": {"highest_filled": -7.29, "lowest_empty": -4.13}}, "dipole_e_Å": 0.24, "positions_Å": "In22 1.86 -0.14 15.16; F41 0.15 1.04 15.61; F42 1.52 0.54 13.20; F74 3.30 1.52 15.61; F86 3.58 -1.02 14.12; F88 0.30 -1.53 14.56; C96 2.41 -0.93 17.10; C97 3.88 -1.31 17.24; H98 1.75 -1.76 17.36; H99 2.18 -0.10 17.78; H100 4.56 -0.65 16.69; H101 4.04 -2.37 16.97; H102 4.23 -1.29 18.28"}, {"state": "C₂H₆", "formula": "C₂H₆", "bonded_neighbours_Å": {"H1": "C2 1.09"}, "bader_charges_e": {"H1": -0.02, "C2": 0.06}}, {"state": "HF", "formula": "HF", "bonded_neighbours_Å": {"H1": "F2 0.92"}, "bader_charges_e": {"H1": 0.72, "F2": -0.72}}, {"state": "the surface without its In atom and 3 F", "formula": "In₂₃F₆₉", "other_starts_relaxed_by_dft_lie_higher_by_eV": [0.22, 0.49, 0.71, 0.75], "bonded_neighbours_Å": {"F41": "In21 2.05, In8 2.10", "In21": "F40 1.93, F34 2.05, F41 2.05, F81 2.09, F69 2.09", "F40": "In21 1.93", "F84": "In9 2.07, In23 2.17", "F72": "In20 2.10, In17 2.14", "In23": "F59 2.07, F75 2.09, F68 2.10, F87 2.10, F74 2.15, F84 2.17", "F87": "In23 2.10, In9 2.14", "In9": "F84 2.07, F77 2.09, F82 2.10, F88 2.10, F43 2.10, F87 2.14"}, "gap_eV": {"r²SCAN+rVV10": 3.93, "HSE06-D3(BJ)": 5.39}, "positions_Å": "In9 -5.19 -0.58 14.92; In21 -0.12 1.24 14.42; In23 -7.16 -3.26 14.96; F40 -0.06 1.31 16.34; F41 1.30 0.51 13.12; F72 3.00 3.24 15.85; F84 -6.94 -1.30 14.07; F87 -6.02 -2.05 16.24"}, {"state": "InF₂(C₂H₅)", "formula": "InC₂H₅F₂", "bonded_neighbours_Å": {"In1": "F3 1.95, F2 1.95, C4 2.14"}, "bader_charges_e": {"In1": 1.65, "F2": -0.73, "F3": -0.72, "C4": -0.28}, "homo_lumo_gap_eV": {"r²SCAN+rVV10": 5.26, "HSE06-D3(BJ)": 6.12}, "positions_Å": "In1 7.15 8.26 7.86; F2 6.20 9.79 8.59; F3 6.40 7.98 6.08; C4 8.68 7.20 8.92; C5 9.06 7.88 10.23; H6 9.53 7.12 8.24; H7 8.29 6.19 9.08; H8 8.21 7.97 10.91; H9 9.46 8.89 10.07; H10 9.83 7.30 10.75"}, {"state": "InF₃", "formula": "InF₃", "bonded_neighbours_Å": {"In1": "F4 1.92, F3 1.92, F2 1.92"}, "bader_charges_e": {"In1": 2.05, "F4": -0.68}}, {"state": "(InF₂(C₂H₅))₂", "formula": "In₂C₄H₁₀F₄", "other_starts_relaxed_by_dft_lie_higher_by_eV": [0.17], "bonded_neighbours_Å": {"In1": "F2 1.94, F12 2.13, F3 2.13, C4 2.13", "In11": "F13 1.95, F12 2.13, F3 2.13, C14 2.13"}, "bader_charges_e": {"In1": 1.69, "In11": 1.69, "F13": -0.73, "C14": -0.28}}, {"state": "Zn(C₂H₅)₂", "formula": "ZnC₄H₁₀", "bonded_neighbours_Å": {"Zn1": "C2 1.93, C9 1.93"}, "bader_charges_e": {"Zn1": 0.78, "C9": -0.31}}, {"state": "ZnF(C₂H₅)", "formula": "ZnC₂H₅F", "bonded_neighbours_Å": {"Zn1": "F2 1.74, C3 1.90"}, "bader_charges_e": {"Zn1": 0.99, "F2": -0.72, "C3": -0.27}}]}, "run_times": ["r²SCAN+rVV10 relaxation in our DFT code, with the learned potential PET-MAD choosing the steps, 15 runs (92 to 102 atoms): 27 to 101 s each on 16 vCPUs (AMD EPYC, AMD EPYC 9755, Intel Xeon).", "r²SCAN+rVV10 single point in our DFT code, with a search for lower electronic states, 15 runs (92 to 102 atoms): 34 to 175 s each on 16 vCPUs (AMD EPYC, AMD EPYC 9755, Intel Xeon).", "search for low forms with the learned potential PET-MAD and D3(BJ), 5 runs (92 to 102 atoms): 1,054 to 2,732 s each on 16 vCPUs (AMD EPYC).", "search for low forms with the learned potential PET-MAD and D3(BJ) (96 atoms): 1,426 s on 32 vCPUs (AMD EPYC).", "rev-vdW-DF2 single point in our DFT code, with a search for lower electronic states, 4 runs (92 to 102 atoms): 29 to 96 s each on 16 vCPUs (AMD EPYC, AMD EPYC 9755).", "RPBE single point in our DFT code, with a search for lower electronic states, 4 runs (92 to 102 atoms): 19 to 54 s each on 16 vCPUs (AMD EPYC, AMD EPYC 9755, Intel Xeon).", "HSE06-D3(BJ) single point in our DFT code, with a search for lower electronic states, 2 runs (92 to 96 atoms): 15 s each on one H200.", "ωB97M-V single point in our DFT code, with a search for lower electronic states, 2 runs (92 to 96 atoms): 20 to 52 s each on one H200.", "HSE06-D3(BJ) single point in our DFT code, with a search for lower electronic states (102 atoms): 262 s on 16 vCPUs (Intel Xeon).", "ωB97M-V single point in our DFT code, with a search for lower electronic states (102 atoms): 825 s on 16 vCPUs (AMD EPYC).", "search for a molecule's low forms with the learned potential OrbMol-v2, 7 runs (2 to 19 atoms): 11 to 147 s each on 8 vCPUs (AMD EPYC, Intel Xeon).", "r²SCAN+rVV10 relaxation of a molecule in our DFT code, with the learned potential OrbMol-v2 choosing the steps, 8 runs (2 to 20 atoms): 12 to 86 s each on 16 vCPUs (AMD EPYC, Intel Xeon).", "r²SCAN+rVV10 single point of a molecule in our DFT code, with a search for lower electronic states, 6 runs (2 to 15 atoms): 32 to 140 s each on 8 vCPUs (AMD EPYC, Intel Xeon).", "rev-vdW-DF2 single point of a molecule in our DFT code, with a search for lower electronic states, 6 runs (2 to 15 atoms): 18 to 68 s each on 8 vCPUs (AMD EPYC, AMD EPYC 9755).", "RPBE single point of a molecule in our DFT code, with a search for lower electronic states, 6 runs (2 to 15 atoms): 9 to 30 s each on 8 vCPUs (AMD EPYC, AMD EPYC 9755).", "HSE06-D3(BJ) single point of a molecule in our DFT code, with a search for lower electronic states, 3 runs (2 to 8 atoms): 19 to 24 s each on 8 vCPUs (AMD EPYC).", "ωB97M-V single point of a molecule in our DFT code, with a search for lower electronic states, 3 runs (2 to 8 atoms): 58 to 66 s each on 8 vCPUs (AMD EPYC).", "HSE06-D3(BJ) single point in our DFT code, with a search for lower electronic states (92 atoms): 12 s on one H100.", "ωB97M-V single point in our DFT code, with a search for lower electronic states (92 atoms): 25 s on one H100.", "HSE06-D3(BJ) single point of a molecule in our DFT code, with a search for lower electronic states, 2 runs (10 to 20 atoms): 53 to 132 s each on 16 vCPUs (AMD EPYC 9755).", "ωB97M-V single point of a molecule in our DFT code, with a search for lower electronic states, 2 runs (10 to 20 atoms): 164 to 628 s each on 16 vCPUs (AMD EPYC 9755).", "r²SCAN+rVV10 single point of a molecule in our DFT code, with a search for lower electronic states, 2 runs (20 atoms): 89 to 110 s each on 16 vCPUs (AMD EPYC 9755, Intel Xeon).", "rev-vdW-DF2 single point of a molecule in our DFT code, with a search for lower electronic states (20 atoms): 119 s on 16 vCPUs (Intel Xeon).", "RPBE single point of a molecule in our DFT code, with a search for lower electronic states (20 atoms): 25 s on 16 vCPUs (AMD EPYC).", "HSE06-D3(BJ) single point of a molecule in our DFT code, with a search for lower electronic states, 2 runs (9 to 15 atoms): 10 to 13 s each on one H200.", "ωB97M-V single point of a molecule in our DFT code, with a search for lower electronic states, 2 runs (9 to 15 atoms): 15 to 20 s each on one H200.", "r²SCAN+rVV10 single point of the bulk crystal in our DFT code, with a search for lower electronic states (8 atoms): 4 s on 16 vCPUs (AMD EPYC).", "rev-vdW-DF2 single point of the bulk crystal in our DFT code, with a search for lower electronic states (8 atoms): 5 s on 16 vCPUs (AMD EPYC).", "RPBE single point of the bulk crystal in our DFT code, with a search for lower electronic states (8 atoms): 4 s on 16 vCPUs (AMD EPYC).", "HSE06-D3(BJ) single point of the bulk crystal in our DFT code, with a search for lower electronic states (8 atoms): 83 s on 16 vCPUs (AMD EPYC).", "ωB97M-V single point of the bulk crystal in our DFT code, with a search for lower electronic states (8 atoms): 22 s on one H200."]}